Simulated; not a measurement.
{"formula": "K3AsBr6", "space_group": "P2_1/c", "property": "refractive index and optical absorption", "method": {"name": "r²SCAN+rVV10 by independent particles, moved to HSE06's gap, without excitons, local fields, phonons or spin–orbit coupling", "program": "dft", "known_error": "In our tests on 54 crystals with direct gaps over 1.2 eV, it missed the refractive index measured below the gap by 3% on average, while Abbe numbers were about a quarter too high, and absorption near the edge was often only half the measured."}, "notes": ["The onsets share the error of HSE06's gap. In our tests on 150 semiconductors to which it gave 1 to 4 eV, HSE06 missed the measured gap by 0.3 eV on average, and was up to about 1 eV too narrow in ionic ones.", "Coordinates of k are in the reciprocal axes of the conventional cell.", "The remaining notes are on the crystal's structure and ground state.", "The gap of a halide in r²SCAN+rVV10 is typically 25 to 35% too narrow, by our tests."], "caution": "Some of these results are doubtful; see the notes after them.", "values": {"refractive_index_at_long_wavelengths": 1.97, "electronic_permittivity": 3.88, "refractive_index_at_589_nm": 2.07, "refractive_index_at_589_nm_by_polarisation": {"nearly perpendicular to the bc plane": 2.06, "at 5° from c": 2.06, "along b": 2.08}, "birefringence_at_long_wavelengths": 0.011, "birefringence_at_589_nm": 0.012, "abbe_number": 13, "onset_of_direct_absorption_at_1_per_μm_eV": 3.95, "onset_above_band_gap_eV": 0.08, "onset_of_direct_absorption_at_10_per_μm_eV": 4.03, "direct_absorption_at_589_nm_per_μm": 0, "efficiency_of_an_ideal_solar_cell_0.5_μm_thick_by_direct_absorption_percent": 0.0}, "structure": {"cell": {"a": 7.399, "b": 8.17, "c": 13.091, "beta": 123.69}, "sites": [["K", "2a", 0, 0, 0], ["K", "4e", 0.2136, 0.095, 0.7524], ["As", "2d", 0.5, 0, 0.5], ["Br", "4e", 0.1452, 0.1635, 0.4437], ["Br", "4e", 0.2837, 0.717, 0.4354], ["Br", "4e", 0.401, 0.0403, 0.2734]], "relaxed_in": "r²SCAN+rVV10", "starting_structure": "a calculated one from the Alexandria database"}, "ground_state": {"method": "r²SCAN+rVV10", "program": "dft", "energy_above_hull_meV_per_atom": 23, "magnetic_order": "none"}, "notes_on_the_results": {"notes": ["Every transition is moved up by 0.55 eV, which makes the least direct gap 3.95 eV, as in HSE06. The band gap in HSE06 is 3.87 eV, and without phonons nothing is absorbed between the two.", "The transition across r²SCAN+rVV10's least direct gap, at the zone-boundary point k = (0.5, 0, 0), is allowed: its Kane energy 2|p|²/m is 1.25 eV, as a mean over polarisations. That is summed over the 2 transitions within about 0.03 eV of the lowest. Another strong transition lies only 0.05 eV higher, and isn't counted.", "The polarisations' onsets lie close together: their spread, from where one reaches 1 per μm to where all do, is 0.04 eV.", "Up to 11 eV, the mean ε₂, smoothed by 0.1 eV, has peaks of 9.1 at 4.3 eV, 11 at 5.6 eV and 4.3 at 8.8 eV.", "Spin–orbit coupling, which is left out, narrows the band gap by 0.09 eV, and may move the onsets by as much.", "The remaining notes are on the crystal's structure and ground state.", "Learned potentials relaxed some other structures of this formula and put them higher, and DFT didn't calculate them, so one may still be lower."]}, "run_times": {"this_property": ["HSE06 single point with band energies (20 atoms, 8 k-points, bands at 5 k-points): 24 s on 16 vCPUs (AMD EPYC).", "r²SCAN+rVV10 single point with independent-particle optics (20 atoms, 24 k-points, 12-point k-mesh for the optics, 197 bands, k·p interpolation between the k-points): 3.2 min on 4 vCPUs (Intel Xeon).", "r²SCAN+rVV10 single point with independent-particle optics (20 atoms, 24 k-points, 1 k-point for the optics, 47 empty bands): 12 s on 16 vCPUs (AMD EPYC).", "Together these used 22 vCPU-minutes."]}}